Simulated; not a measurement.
{"material": "amorphous SiO₂/largely crystalline HfO₂ with an oxide layer of 50% Ag and 50% Ge", "family": "dipole layers between amorphous silica and largely crystalline hafnia", "design": {"dopant": "Ag", "codopant": "Ge", "share": 50}, "added_cations_1e14_per_cm2": {"Ag": 3.63, "Ge": 3.63}, "method": "Learned potentials made this structure. NEP89 quenched the two films, and PET-MAD relaxed them, and then, with every mass set to 25 u, melted the middle of the stack at 5000 K, held it at 3200 K for 4.5 ps, cooled it to 1400 K in 9 ps and then to 100 K, and relaxed it. r²SCAN at 500 eV (PAW, Γ point, dipole correction) then relaxed it for up to 12 steps, towards 0.12 eV/Å. Atoms tagged 0 stayed where the potentials put them, and those tagged 2 moved as one body. The undoped stacks' and crystalline oxides' values were calculated beforehand in the DFT code, with the same PAW files. A threshold shift is the vacuum step of a blank, which is the same stack with a layer of HfO₂, less this stack's.", "check_against_measurements": "This method missed its check: for six elements, differences between mean shifts were 0.32 V off, where 0.25 was allowed and predicting no change gives 0.44. That supports a large change's direction, and not its size. The other quantities are unchecked. No measured shift was compared for Ag. No measured shift was compared for Ge.", "limits": "There is no silicon channel, gate metal or fixed charge, and the layer was put at the interface by hand. The potentials have no explicit long-range electrostatics. PET-MAD's energies favour large dipoles more than r²SCAN's do, so it probably exaggerates differences between layers. The slab's free faces can set its gap. The melt's height is fixed by an assumed volume for each oxide, which the added thickness mostly repeats.", "note": "This is one small glass. Its step scatters from glass to glass by 0.6 to 1.2 V, depending on the layer, so only the mean of many is a prediction. A state's shares are as the DFT code divides it among the atoms, and another division would give other shares.", "zero_of_the_shifts": "The blank only adds HfO₂ to HfO₂, which should shift nothing, yet its vacuum step lies 0.26 ± 0.05 V from that of the stack with no layer, for an unknown cause. So the zero of these shifts is unsure by about that much, and those from the blank were mostly more negative than the measured ones.", "threshold_shift_of_all_cells_V": {"mean": -0.768, "standard_error": 0.079, "cells": 123, "mean_from_the_stack_with_no_layer": -0.512}, "r2SCAN": {"vacuum_step_hafnia_less_silica_eV": -1.37, "slab_gap_eV": 2.883, "highest_filled_state_shares": {"O": 0.39, "Si": 0.03, "Hf": 0.0, "Ag": 0.58, "Ge": 0.0}, "lowest_empty_state_shares": {"O": 0.44, "Si": 0.03, "Hf": 0.04, "Ag": 0.42, "Ge": 0.06}, "threshold_shift_V": -1.016, "largest_force_left_eV_per_angstrom": 0.111, "dopants": {"Ag": {"effective_coordination_number": 2.02, "oxygen_bond_angstrom": 2.126, "share_of_its_oxygens_on_Si": 0.88, "share_of_its_oxygens_on_Hf": 0.62}, "Ge": {"effective_coordination_number": 4.41, "oxygen_bond_angstrom": 1.79, "share_of_its_oxygens_on_Si": 0.25, "share_of_its_oxygens_on_Hf": 0.75}}, "Si_O_Si_bridges": 43, "oxygens_on_one_Si": 10, "O_O_bonds": 0}, "structure_from_the_learned_potentials": {"cell_angstrom": [10.5, 10.5, 29.0], "elements": "O Si Si Si O O O Si O O O Si Si O Si O Si Si Si O Si O O Si O O O Si Si O O O O O Si O O Si O O Si O O O O Si O O Si O O O O Si O Si O O O Si Si O O Si O O O O O O O O Hf O O Hf O O O O Hf O O Hf Hf O Hf O O O Hf O Hf O O O O O Hf O Hf O O O Hf O O Hf O O Hf Hf O O Hf O O O O Hf Hf O O O O Hf O Hf O O Hf O O O Hf O O O Hf O Hf O O Hf O O Ag O Ge O O O Ag Ge Ag O Ge O Ag Ge O O", "tags": "111000111110010001101110010110011100010110000011001010110000011100100001212122111212211222111112212121112212111121222211221111222212112222221121111111111111111111", "positions_angstrom": [[5.326, 0.903, 13.782], [4.268, 3.993, 11.605], [6.388, 7.378, 9.366], [1.159, 3.825, 6.157], [6.919, 7.622, 6.173], [6.469, 1.469, 6.394], [10.361, 4.188, 10.129], [9.178, 3.662, 11.091], [6.73, 6.036, 13.346], [7.837, 0.733, 11.542], [3.103, 8.815, 11.224], [8.874, 3.632, 6.483], [10.361, 4.846, 8.658], [9.586, 5.536, 19.905], [3.841, 4.795, 5.961], [1.033, 4.197, 7.744], [7.846, 0.888, 7.072], [8.252, 1.306, 10.057], [4.274, 9.52, 10.259], [4.77, 3.497, 5.562], [6.962, 5.422, 11.832], [9.815, 1.05, 9.951], [4.698, 6.416, 14.852], [8.081, 8.376, 7.057], [1.217, 0.791, 8.394], [8.49, 4.913, 11.823], [1.856, 8.238, 7.575], [2.024, 9.713, 12.135], [0.438, 0.02, 9.55], [8.982, 2.022, 6.776], [10.392, 9.069, 9.027], [3.409, 4.961, 12.48], [1.576, 9.389, 15.813], [5.885, 4.268, 11.612], [2.26, 1.358, 7.291], [3.602, 4.779, 7.56], [3.718, 9.927, 8.785], [8.474, 1.571, 12.825], [2.317, 4.683, 5.369], [8.069, 2.914, 10.139], [4.31, 0.997, 12.522], [7.567, 8.204, 8.616], [1.594, 2.268, 6.143], [10.159, 4.002, 5.531], [4.715, 6.122, 5.64], [6.066, 3.047, 6.445], [4.003, 2.5, 12.169], [5.417, 8.435, 10.098], [0.318, 7.854, 8.05], [0.245, 6.421, 8.824], [1.234, 10.411, 10.947], [8.157, 9.908, 6.516], [2.941, 0.227, 12.997], [4.162, 3.597, 8.503], [9.009, 0.571, 14.004], [1.056, 8.318, 14.683], [7.372, 3.883, 5.921], [3.384, 2.216, 8.104], [7.768, 0.681, 8.657], [3.17, 9.232, 7.408], [5.41, 7.195, 6.649], [3.918, 3.97, 10.014], [6.894, 6.472, 10.591], [5.946, 5.417, 14.695], [5.585, 6.609, 8.164], [2.811, 0.039, 6.515], [4.798, 0.264, 11.138], [9.612, 7.793, 6.93], [8.996, 4.578, 7.805], [4.389, 8.449, 6.717], [5.712, 3.369, 8.017], [10.124, 8.066, 15.391], [4.256, 0.145, 23.202], [4.435, 7.15, 17.669], [5.729, 0.146, 21.818], [2.887, 10.453, 19.478], [2.964, 8.902, 23.575], [8.249, 7.144, 21.623], [7.024, 0.105, 18.162], [7.124, 8.915, 20.036], [0.642, 2.039, 17.96], [8.252, 3.645, 21.624], [9.594, 9.074, 19.231], [4.257, 3.645, 23.205], [6.841, 5.398, 22.109], [1.827, 8.739, 19.925], [3.157, 6.187, 16.072], [5.724, 7.146, 21.815], [0.158, 1.895, 23.626], [0.157, 8.896, 23.628], [5.984, 1.807, 18.086], [9.929, 7.007, 17.949], [8.503, 3.706, 19.503], [7.191, 1.931, 19.982], [7.253, 1.673, 16.001], [3.003, 0.146, 21.617], [5.404, 8.894, 23.631], [1.305, 0.089, 18.095], [9.509, 3.645, 23.206], [5.688, 9.294, 16.197], [1.59, 5.4, 22.104], [1.762, 5.376, 19.938], [7.406, 2.565, 13.495], [10.422, 4.025, 18.187], [1.594, 1.897, 22.102], [0.473, 7.148, 21.813], [4.397, 5.443, 19.66], [6.844, 1.895, 22.111], [4.76, 2.618, 19.388], [6.825, 5.524, 16.051], [5.701, 8.965, 18.123], [8.464, 7.296, 19.525], [5.729, 3.646, 21.818], [7.124, 5.422, 19.919], [1.593, 8.898, 22.101], [0.478, 0.147, 21.812], [0.155, 5.397, 23.628], [5.402, 5.397, 23.631], [1.964, 1.923, 19.94], [3.238, 3.701, 19.529], [9.506, 7.146, 23.205], [8.255, 0.139, 21.625], [7.071, 3.677, 18.058], [1.896, 6.519, 17.786], [4.357, 4.601, 17.243], [8.389, 0.147, 19.582], [3.001, 3.648, 21.621], [9.511, 0.143, 23.204], [8.215, 5.398, 23.579], [8.218, 1.898, 23.58], [0.126, 8.966, 17.339], [2.961, 5.402, 23.574], [4.294, 8.797, 19.64], [4.806, 2.061, 16.176], [6.842, 8.896, 22.108], [2.997, 7.155, 21.619], [0.476, 3.648, 21.813], [2.965, 1.898, 23.574], [4.254, 7.148, 23.203], [5.405, 1.895, 23.631], [3.202, 7.115, 19.438], [2.595, 4.359, 15.374], [8.215, 8.895, 23.581], [5.974, 5.526, 18.158], [2.5, 2.864, 17.659], [7.04, 7.292, 18.089], [8.501, 6.769, 15.668], [5.43, 3.874, 14.534], [3.584, 3.32, 16.309], [10.207, 2.039, 16.21], [4.456, 0.319, 18.256], [9.632, 2.57, 12.219], [3.275, 6.862, 11.959], [6.114, 2.232, 14.683], [6.386, 8.311, 14.45], [1.999, 7.031, 14.732], [0.438, 5.663, 18.663], [1.093, 8.876, 13.136], [3.68, 9.711, 15.789], [8.905, 1.006, 15.716], [9.575, 1.824, 19.221], [9.185, 10.179, 16.815]]}, "structure_after_r2SCAN": {"cell_angstrom": [10.5, 10.5, 29.0], "elements": "O Si Si Si O O O Si O O O Si Si O Si O Si Si Si O Si O O Si O O O Si Si O O O O O Si O O Si O O Si O O O O Si O O Si O O O O Si O Si O O O Si Si O O Si O O O O O O O O Hf O O Hf O O O O Hf O O Hf Hf O Hf O O O Hf O Hf O O O O O Hf O Hf O O O Hf O O Hf O O Hf Hf O O Hf O O O O Hf Hf O O O O Hf O Hf O O Hf O O O Hf O O O Hf O Hf O O Hf O O Ag O Ge O O O Ag Ge Ag O Ge O Ag Ge O O", "tags": "111000111110010001101110010110011100010110000011001010110000011100100001212122111212211222111112212121112212111121222211221111222212112222221121111111111111111111", "positions_angstrom": [[5.365, 0.913, 13.71], [4.289, 3.978, 11.582], [6.392, 7.373, 9.356], [1.159, 3.825, 6.157], [6.919, 7.622, 6.173], [6.469, 1.469, 6.394], [10.384, 4.194, 10.129], [9.198, 3.661, 11.081], [6.692, 6.055, 13.25], [7.78, 0.764, 11.51], [3.108, 8.803, 11.21], [8.874, 3.632, 6.483], [10.361, 4.846, 8.658], [9.534, 5.562, 19.773], [3.841, 4.795, 5.961], [1.033, 4.197, 7.744], [7.846, 0.888, 7.072], [8.251, 1.318, 10.042], [4.278, 9.5, 10.247], [4.77, 3.497, 5.562], [6.97, 5.388, 11.774], [9.807, 1.019, 9.976], [4.647, 6.46, 14.731], [8.081, 8.376, 7.057], [1.217, 0.791, 8.394], [8.509, 4.91, 11.816], [1.856, 8.238, 7.575], [2.033, 9.723, 12.095], [0.439, 0.02, 9.542], [8.982, 2.022, 6.776], [10.392, 9.069, 9.027], [3.464, 4.955, 12.474], [1.532, 9.399, 15.702], [5.912, 4.215, 11.551], [2.26, 1.358, 7.291], [3.602, 4.779, 7.56], [3.718, 9.927, 8.785], [8.442, 1.583, 12.786], [2.317, 4.683, 5.369], [8.101, 2.93, 10.103], [4.318, 0.989, 12.482], [7.567, 8.204, 8.616], [1.594, 2.268, 6.143], [10.159, 4.002, 5.531], [4.715, 6.122, 5.64], [6.066, 3.047, 6.445], [3.992, 2.485, 12.125], [5.43, 8.423, 10.103], [0.318, 7.854, 8.05], [0.245, 6.421, 8.824], [1.301, 10.451, 10.895], [8.157, 9.908, 6.516], [2.957, 0.214, 12.974], [4.162, 3.597, 8.503], [8.943, 0.54, 13.938], [0.991, 8.334, 14.58], [7.372, 3.883, 5.921], [3.384, 2.216, 8.104], [7.768, 0.681, 8.657], [3.17, 9.232, 7.408], [5.41, 7.195, 6.649], [3.902, 3.985, 10.004], [6.916, 6.432, 10.536], [5.889, 5.455, 14.581], [5.585, 6.609, 8.164], [2.811, 0.039, 6.515], [4.804, 0.25, 11.109], [9.612, 7.793, 6.93], [8.996, 4.578, 7.805], [4.389, 8.449, 6.717], [5.712, 3.369, 8.017], [10.067, 8.092, 15.301], [4.207, 0.184, 23.044], [4.378, 7.178, 17.519], [5.679, 0.185, 21.659], [2.837, 10.498, 19.321], [2.914, 8.941, 23.416], [8.199, 7.183, 21.464], [6.973, 0.128, 18.024], [7.072, 8.948, 19.884], [0.595, 2.078, 17.821], [8.203, 3.684, 21.465], [9.548, 9.093, 19.121], [4.207, 3.684, 23.046], [6.791, 5.437, 21.95], [1.768, 8.772, 19.75], [3.1, 6.223, 15.936], [5.674, 7.185, 21.656], [0.108, 1.934, 23.467], [0.108, 8.935, 23.469], [5.934, 1.826, 17.958], [9.866, 7.033, 17.819], [8.454, 3.737, 19.349], [7.141, 1.958, 19.824], [7.22, 1.702, 15.931], [2.954, 0.185, 21.458], [5.355, 8.933, 23.472], [1.264, 0.131, 17.952], [9.459, 3.684, 23.047], [5.639, 9.338, 16.057], [1.541, 5.438, 21.944], [1.705, 5.42, 19.781], [7.415, 2.614, 13.465], [10.367, 4.06, 18.032], [1.544, 1.936, 21.943], [0.423, 7.187, 21.654], [4.336, 5.492, 19.521], [6.794, 1.934, 21.952], [4.712, 2.67, 19.254], [6.757, 5.562, 15.942], [5.652, 8.991, 17.975], [8.406, 7.323, 19.379], [5.679, 3.685, 21.659], [7.07, 5.46, 19.77], [1.543, 8.937, 21.942], [0.428, 0.186, 21.653], [0.106, 5.436, 23.469], [5.352, 5.436, 23.472], [1.908, 1.966, 19.786], [3.195, 3.743, 19.37], [9.457, 7.185, 23.046], [8.205, 0.178, 21.466], [7.019, 3.717, 17.917], [1.827, 6.566, 17.634], [4.272, 4.638, 17.122], [8.352, 0.174, 19.423], [2.952, 3.687, 21.462], [9.462, 0.182, 23.045], [8.165, 5.437, 23.42], [8.168, 1.937, 23.421], [0.098, 8.985, 17.242], [2.912, 5.44, 23.415], [4.234, 8.838, 19.48], [4.772, 2.11, 16.058], [6.792, 8.935, 21.949], [2.947, 7.194, 21.46], [0.426, 3.687, 21.654], [2.915, 1.937, 23.415], [4.204, 7.186, 23.044], [5.356, 1.934, 23.472], [3.149, 7.159, 19.28], [2.547, 4.395, 15.229], [8.165, 8.934, 23.422], [5.922, 5.553, 18.02], [2.451, 2.887, 17.508], [6.985, 7.319, 17.946], [8.465, 6.772, 15.566], [5.394, 3.906, 14.43], [3.531, 3.353, 16.163], [10.163, 2.059, 16.076], [4.408, 0.367, 18.115], [9.63, 2.552, 12.196], [3.29, 6.855, 11.958], [6.093, 2.273, 14.611], [6.392, 8.351, 14.342], [1.922, 7.04, 14.594], [0.377, 5.693, 18.521], [1.029, 8.919, 13.047], [3.623, 9.712, 15.688], [8.857, 1.016, 15.632], [9.524, 1.862, 19.077], [9.15, 10.2, 16.742]]}, "run_times": ["melt and quench of 2 cells with the learned potential PET-MAD, 64 runs (162 atoms): 2,078 to 6,622 s each on 4 vCPUs (AMD EPYC, Intel Xeon).", "r²SCAN relaxation, 127 runs (162 atoms): 109 to 910 s each on 16 vCPUs (AMD EPYC, Intel Xeon).", "HSE06 single point, 3 runs (162 atoms): 580 to 706 s each on 16 vCPUs (AMD EPYC)."]}